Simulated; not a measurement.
{"formula": "Mn5Si3", "space_group": "P6_3/mcm", "property": "relaxed structure and ground state", "method": {"name": "PBE", "program": "VASP 6.6.1", "in_general": "The crystal is relaxed with density functional theory in VASP, a plane-wave PAW code, using PBE, a GGA functional, with spin. DFT starts from a learned potential's guess (PET-MAD or PET-OMat) where that lies near the starting structure, and from the starting structure too where the guess goes far. A few collinear magnetic orders are tried wherever a moment survives, and the relaxation keeps the starting symmetry unless such an order lowers it. All this is at 0 K, for perfectly ordered crystals, without zero-point energy, spin–orbit coupling, a Hubbard U or long-range dispersion forces. VASP gives the energies, forces and stresses, and our own optimiser moves the atoms and the cell, with the stress corrected for the finite cutoff."}, "values": {"volume_Å3_per_atom": 11.54, "density_g_per_cm3": 6.46, "formation_energy_eV_per_atom": -0.328, "band_gap_eV": 0.0, "magnetic_order": "ferrimagnetic", "net_spin_moment_μB_per_formula_unit": 1.52, "largest_atomic_spin_moment_μB": 2.62}, "structure": {"cell": {"a": 6.778, "c": 4.64}, "sites": [["Mn", "4d", "1/3", "2/3", 0], ["Mn", "6g", 0.2342, 0, 0.25], ["Si", "6g", 0.6025, 0, 0.25]], "relaxed_in": "PBE", "starting_structure": "a measured one from the Crystallography Open Database", "before_relaxation": {"space_group": "P6_3/mcm", "cell": {"a": 6.91, "c": 4.814}, "sites": [["Mn", "4d", "1/3", "2/3", 0], ["Mn", "6g", 0.2358, 0, 0.25], ["Si", "6g", 0.5992, 0, 0.25]]}}, "measured": ["Measured at an unlisted temperature: a = 6.910 Å and c = 4.814 Å (Acta Chemica Scandinavica, 1960; COD 9016260). The relaxed volume is 7.3% smaller. In the measured cell, the relaxed fractional coordinates put every atom within 0.03 Å of its measured place."], "notes_on_the_results": {"notes": ["Relaxed Mn₅Si₃: space group P6_3/mcm, 16 atoms in the primitive cell, 11.54 Å³ per atom, 6.46 g/cm³", "Neighbours: Mn1 has 8 Mn (2 at 2.32 and 6 at 2.90 Å) and 6 Si at 2.38 Å. Mn2 has 5 Si (2 at 2.35, 1 at 2.50 and 2 at 2.57 Å) and 10 Mn (2 at 2.75, 4 at 2.81 and 4 at 2.90 Å). Si has 9 Mn at 2.35 to 2.57 Å and 2 Si at 2.70 Å.", "Formation energy: −0.328 eV per atom, from α-Mn (space group I-43m, taken as ferrimagnetic, unlike the real metal) and Si (space group Fd-3m).", "Magnetism: undecided, since the runs disagree on how the lowest states rank. One has a net moment of 0.5 μB per formula unit, and the results here are for another, which is ferrimagnetic, with a net moment of 1.52 μB per formula unit (μ₀M = 0.191 T). Spins are opposed in 2/3 of the Mn2–Mn2 pairs at 2.75 Å and in 2/3 at 2.81 Å. The moments within atomic spheres, whose radii are about 0.4 of each atom's shortest bond and so grow with it, are Mn1 0.28; Mn2 2.62 and −0.85 μB.", "This is the lowest state found from 60 collinear starts. On the structure relaxed from parallel spins, rougher runs with fewer k-points give the states these energies in meV per magnetic atom, by the share of pairs that are opposed: all of Mn2–Mn2 at 2.77 Å and all at 2.79 Å (1.6 μB on only 2/5 of the Mn), −36; 2/3 of Mn2–Mn2 at 2.77 Å and 2/3 at 2.79 Å (1.1 to 1.7 μB on only 3/5 of the Mn), −36; 2/3 of Mn2–Mn2 at 2.77 Å, half at 2.79 Å and 1/6 of Mn1–Mn2 at 2.86 Å (0.3 to 1.5 μB on only 4/5 of the Mn), −22; no moments, 0. With each relaxed and with the full k-points, the best other state whose large spins aren't parallel lies 1.8 meV per magnetic atom higher. The list leaves out further states, from −19.2 up. The atoms that count as magnetic here are 3/5 of the Mn.", "This order strains the crystal by up to 0.9% and shifts atoms by up to 0.08 Å, which is averaged out in the structure above.", "Band gap (PBE): none, so it is a metal. The density of states at the Fermi level, averaged over about 0.1 eV, is 0.93 per eV per atom. Its spin polarisation is 1%, in favour of the majority spin."]}, "run_times": {"this_calculation": ["VASP, PBE single point, 67 runs: from 31 s (16 atoms, 175 k-points, light settings) to 50 min (16 atoms, 175 k-points, spin-polarised, light settings) on 32 vCPUs, summing to 8.3 h.", "The learned potential PET-OMat, finite-difference Hessian to precondition DFT's relaxation, 10 runs (16 atoms): 8 to 21 s each on 4 vCPUs, summing to 2.4 min.", "VASP, PBE relaxation, 10 runs (16 atoms): from 1.9 min (324 k-points, 3 steps) to 37 min (175 k-points, spin-polarised, 5 steps) on 32 vCPUs, summing to 2.2 h.", "VASP, PBE single point with band energies (16 atoms, 240 k-points, bands at 118 k-points, spin-polarised): 16 min on 32 vCPUs (Intel Xeon).", "Together these used 344 vCPU-hours."]}}